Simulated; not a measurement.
{"material": "amorphous SiO₂/largely crystalline HfO₂ with an oxide layer of 75% Al and 25% Gd", "family": "dipole layers between amorphous silica and largely crystalline hafnia", "design": {"dopant": "Al", "codopant": "Gd", "share": 25}, "added_cations_1e14_per_cm2": {"Al": 5.44, "Gd": 1.81}, "method": "Learned potentials made this structure. NEP89 quenched the two films, and PET-MAD relaxed them, and then, with every mass set to 25 u, melted the middle of the stack at 5000 K, held it at 3200 K for 4.5 ps, cooled it to 1400 K in 9 ps and then to 100 K, and relaxed it. r²SCAN in VASP at 420 eV (PAW, Γ point, dipole correction) then relaxed it for up to 12 steps, towards 0.12 eV/Å. Atoms tagged 0 stayed where the potentials put them, and those tagged 2 moved as one body. A threshold shift is the vacuum step of a blank, which is the same stack with a layer of HfO₂, less this stack's. The learned potential is poor for open 4f shells, so it melted Y in place of Gd, and only the DFT relaxation tells the two apart. There Gd is trivalent, with its 4f electrons held in the core, so their levels are left out of the gap. Our DFT code has no PAW file of Eu, Gd or Yb with 4f in the core, so VASP calculated these cells. The undoped ones are our DFT code's.", "check_against_measurements": "This method missed its check: for six elements, differences between mean shifts were 0.32 V off, where 0.25 was allowed and predicting no change gives 0.44. That supports a large change's direction, and not its size. The other quantities are unchecked. Measured with Al alone, in other stacks: +40 mV for each 10¹⁴/cm² (Suarez-Segovia et al., IEEE Electron Device Letters), and +0.12 V for 0.56 nm of its oxide (Zheng et al., IEEE Transactions on Electron Devices, 2022). Measured with Gd alone, in other stacks: about −0.35 V from a cap of unknown dose, though +0.11 V without the gate's silicon overlayer (Caraveo-Frescas et al., Applied Physics Letters, 2012).", "limits": "There is no silicon channel, gate metal or fixed charge, and the layer was put at the interface by hand. The potentials have no explicit long-range electrostatics. PET-MAD's energies favour large dipoles more than r²SCAN's do, so it probably exaggerates differences between layers. The slab's free faces can set its gap. The melt's height is fixed by an assumed volume for each oxide, which the added thickness mostly repeats.", "note": "This is one small glass. Its step scatters from glass to glass by 0.6 to 1.2 V, depending on the layer, so only the mean of many is a prediction. A state's shares are of its weight inside VASP's PAW spheres, and another division would give other shares.", "zero_of_the_shifts": "The blank only adds HfO₂ to HfO₂, which should shift nothing, yet its vacuum step lies 0.26 ± 0.05 V from that of the stack with no layer, for an unknown cause. So the zero of these shifts is unsure by about that much, and those from the blank were mostly more negative than the measured ones. This layer's mean shift is negative from the blank and positive from the stack with no layer, so the calculation doesn't show which way it moves a threshold.", "threshold_shift_of_all_cells_V": {"mean": -0.094, "standard_error": 0.076, "cells": 127, "mean_from_the_stack_with_no_layer": 0.171}, "r2SCAN": {"vacuum_step_hafnia_less_silica_eV": -1.063, "slab_gap_eV": 4.3, "highest_filled_state_shares": {"Si": 0.0, "O": 0.92, "Hf": 0.07, "Al": 0.0, "Gd": 0.01}, "lowest_empty_state_shares": {"Si": 0.0, "O": 0.15, "Hf": 0.85, "Al": 0.0, "Gd": 0.0}, "threshold_shift_V": -0.912, "largest_force_left_eV_per_angstrom": 0.071, "dopants": {"Al": {"effective_coordination_number": 4.23, "oxygen_bond_angstrom": 1.801, "share_of_its_oxygens_on_Si": 0.23, "share_of_its_oxygens_on_Hf": 0.82}, "Gd": {"effective_coordination_number": 5.23, "oxygen_bond_angstrom": 2.247, "share_of_its_oxygens_on_Si": 0.58, "share_of_its_oxygens_on_Hf": 0.33}}, "Si_O_Si_bridges": 44, "oxygens_on_one_Si": 9, "O_O_bonds": 0}, "structure_from_the_learned_potentials": {"cell_angstrom": [10.5, 10.5, 29.0], "elements": "Si Si O O O Si O Si Si O O Si O O Si O O O O O O Si O O Si Si Si Si O O O Si O O O O Si O Si O O O O O Si O O O Si O O Si O Si O O Si O O O Si O Si O O O O O Si O Si O O O O Hf O Hf O Hf O O Hf O Hf Hf O O Hf O O O Hf O Hf O Hf O O O Hf O Hf O Hf Hf O Hf O O O O O O O O O O O O Hf O O O O Hf Hf O O Hf O O O Hf Hf Hf O Hf O O Hf O O O O Al O O O Gd Al Al O O Al O Al O O O Al O O Gd", "tags": "01101100010001111011011010111101100111011111110010010011101000001100010021211111222212222112121221111122111221211121212122121212122221222111221111111111111111111111", "positions_angstrom": [[5.265, 9.789, 6.356], [7.509, 5.777, 9.373], [1.413, 5.972, 13.868], [4.364, 3.748, 6.76], [8.206, 2.664, 9.41], [10.258, 3.97, 15.316], [2.082, 4.79, 7.411], [4.171, 7.804, 8.369], [0.012, 1.104, 7.082], [3.682, 9.65, 12.017], [4.382, 6.175, 8.088], [0.307, 8.926, 6.091], [2.952, 1.602, 7.565], [9.678, 1.041, 13.258], [9.347, 7.99, 11.555], [7.88, 2.809, 12.964], [6.392, 5.363, 12.579], [5.263, 8.869, 7.733], [3.398, 1.744, 12.284], [9.618, 9.346, 12.45], [6.665, 4.502, 8.881], [3.895, 8.136, 11.53], [1.787, 2.926, 9.303], [0.81, 10.486, 6.194], [0.391, 10.153, 13.332], [8.231, 9.89, 6.328], [1.323, 7.214, 12.877], [6.53, 6.755, 11.875], [3.572, 0.835, 14.846], [1.294, 0.315, 12.156], [0.596, 0.721, 8.581], [6.567, 2.087, 12.28], [10.222, 3.652, 13.738], [3.448, 6.298, 5.72], [4.139, 8.991, 5.43], [7.875, 7.669, 12.25], [2.789, 0.422, 11.62], [6.112, 2.958, 11.019], [2.056, 1.378, 8.899], [2.667, 7.194, 11.95], [9.256, 8.227, 9.958], [3.957, 10.03, 17.828], [8.556, 5.118, 10.45], [5.519, 2.254, 13.535], [9.336, 3.761, 9.988], [7.758, 0.495, 15.565], [1.498, 8.148, 5.3], [10.365, 4.466, 8.887], [9.491, 2.577, 12.767], [6.758, 9.815, 5.669], [2.825, 8.132, 7.51], [6.58, 3.025, 9.48], [8.307, 6.558, 8.18], [2.994, 7.885, 5.903], [4.054, 8.07, 9.935], [2.821, 0.535, 10.012], [3.898, 1.984, 13.8], [8.932, 0.849, 6.719], [0.024, 6.962, 11.903], [9.318, 9.075, 5.402], [3.603, 5.219, 6.98], [0.397, 2.699, 6.972], [4.455, 2.186, 7.367], [5.073, 0.924, 6.53], [3.481, 3.495, 14.227], [9.976, 2.986, 11.264], [5.297, 2.321, 8.766], [10.45, 8.149, 7.509], [1.056, 3.74, 8.081], [6.562, 6.76, 10.237], [9.045, 8.014, 8.339], [8.076, 9.159, 7.761], [2.141, 5.763, 23.64], [0.757, 3.146, 18.877], [9.137, 5.763, 23.637], [9.581, 8.9, 18.211], [8.396, 7.165, 18.508], [4.012, 5.79, 19.505], [10.05, 0.45, 17.805], [7.511, 0.783, 19.538], [9.13, 2.953, 23.696], [2.136, 0.512, 23.646], [0.388, 1.804, 23.274], [0.392, 0.551, 21.691], [8.013, 6.388, 16.582], [9.143, 9.642, 22.177], [9.142, 0.514, 23.648], [0.387, 3.277, 21.888], [3.889, 7.052, 23.273], [7.042, 5.031, 17.85], [5.836, 8.175, 17.07], [5.638, 8.202, 23.7], [7.308, 5.939, 19.616], [5.634, 0.512, 23.633], [2.626, 10.171, 16.255], [7.396, 0.545, 21.69], [2.14, 4.39, 22.169], [9.065, 4.835, 20.038], [3.354, 7.549, 18.664], [1.707, 1.609, 16.816], [5.734, 3.306, 18.187], [5.441, 9.752, 19.936], [9.134, 4.388, 22.171], [7.375, 5.799, 21.69], [0.412, 5.383, 19.544], [3.991, 0.72, 19.51], [0.371, 7.389, 19.174], [5.632, 4.392, 22.173], [2.141, 2.955, 23.697], [1.509, 5.634, 17.779], [2.139, 8.205, 23.699], [3.315, 8.522, 15.517], [2.066, 0.237, 19.891], [7.454, 2.118, 17.977], [7.393, 8.523, 21.888], [9.014, 1.94, 20.132], [5.634, 5.76, 23.651], [9.297, 9.819, 20.015], [3.877, 0.543, 21.685], [2.284, 4.791, 20.107], [5.639, 9.634, 22.169], [5.631, 2.953, 23.697], [4.015, 5.861, 14.942], [3.89, 8.519, 21.88], [6.324, 9.061, 14.761], [3.884, 1.803, 23.266], [2.249, 3.489, 17.614], [3.886, 3.267, 21.872], [5.745, 1.852, 19.72], [7.388, 7.052, 23.275], [0.392, 8.523, 21.878], [0.393, 5.8, 21.686], [7.381, 3.273, 21.878], [0.222, 1.232, 19.61], [0.392, 7.056, 23.268], [2.14, 9.641, 22.171], [3.893, 5.796, 21.689], [5.022, 7.643, 15.27], [3.814, 2.312, 18.221], [9.423, 5.211, 15.868], [7.384, 1.806, 23.269], [9.144, 8.203, 23.7], [4.073, 4.693, 17.823], [5.656, 4.54, 19.987], [5.245, 7.682, 12.332], [0.091, 1.142, 16.28], [8.646, 8.335, 16.273], [1.177, 8.667, 13.56], [1.121, 8.891, 17.225], [5.673, 4.46, 14.392], [4.958, 8.548, 18.614], [7.172, 9.432, 16.392], [6.798, 0.557, 11.965], [6.307, 3.154, 16.063], [2.548, 4.951, 14.629], [0.637, 0.084, 14.964], [7.709, 2.092, 16.264], [7.598, 9.865, 18.073], [9.535, 2.588, 15.98], [1.36, 4.053, 15.727], [1.724, 7.429, 17.982], [5.629, 7.108, 19.565], [6.623, 6.26, 15.241], [7.751, 10.014, 13.487]]}, "structure_after_r2SCAN": {"cell_angstrom": [10.5, 10.5, 29.0], "elements": "Si Si O O O Si O Si Si O O Si O O Si O O O O O O Si O O Si Si Si Si O O O Si O O O O Si O Si O O O O O Si O O O Si O O Si O Si O O Si O O O Si O Si O O O O O Si O Si O O O O Hf O Hf O Hf O O Hf O Hf Hf O O Hf O O O Hf O Hf O Hf O O O Hf O Hf O Hf Hf O Hf O O O O O O O O O O O O Hf O O O O Hf Hf O O Hf O O O Hf Hf Hf O Hf O O Hf O O O O Al O O O Gd Al Al O O Al O Al O O O Al O O Gd", "tags": "01101100010001111011011010111101100111011111110010010011101000001100010021211111222212222112121221111122111221211121212122121212122221222111221111111111111111111111", "positions_angstrom": [[5.265, 9.789, 6.356], [7.517, 5.774, 9.375], [1.477, 6.068, 13.898], [4.364, 3.748, 6.76], [8.206, 2.667, 9.446], [10.38, 4.084, 15.325], [2.082, 4.79, 7.411], [4.171, 7.804, 8.369], [0.012, 1.104, 7.082], [3.81, 9.737, 11.993], [4.382, 6.175, 8.088], [0.307, 8.926, 6.091], [2.952, 1.602, 7.565], [9.786, 1.137, 13.286], [9.426, 8.103, 11.543], [7.958, 2.881, 12.956], [6.572, 5.471, 12.626], [5.263, 8.869, 7.733], [3.515, 1.835, 12.267], [9.721, 9.47, 12.407], [6.665, 4.502, 8.881], [3.965, 8.208, 11.533], [1.791, 2.928, 9.296], [0.81, 10.486, 6.194], [0.483, 10.258, 13.375], [8.231, 9.89, 6.328], [1.37, 7.315, 12.915], [6.624, 6.846, 11.875], [3.652, 0.985, 14.86], [1.422, 0.392, 12.219], [0.596, 0.721, 8.581], [6.619, 2.185, 12.295], [10.302, 3.749, 13.747], [3.448, 6.298, 5.72], [4.139, 8.991, 5.43], [7.945, 7.802, 12.217], [2.893, 0.501, 11.63], [6.116, 3.034, 11.035], [2.056, 1.378, 8.899], [2.717, 7.322, 11.998], [9.305, 8.268, 9.94], [4.107, 10.191, 17.871], [8.566, 5.125, 10.451], [5.605, 2.365, 13.571], [9.346, 3.77, 9.997], [7.845, 0.616, 15.609], [1.498, 8.148, 5.3], [10.365, 4.466, 8.887], [9.573, 2.664, 12.784], [6.758, 9.815, 5.669], [2.825, 8.132, 7.51], [6.576, 3.031, 9.491], [8.307, 6.558, 8.18], [2.994, 7.885, 5.903], [4.067, 8.08, 9.932], [2.843, 0.572, 10.02], [3.978, 2.113, 13.793], [8.932, 0.849, 6.719], [0.087, 7.063, 11.917], [9.318, 9.075, 5.402], [3.603, 5.219, 6.98], [0.397, 2.699, 6.972], [4.455, 2.186, 7.367], [5.073, 0.924, 6.53], [3.559, 3.634, 14.191], [10.035, 3.031, 11.266], [5.297, 2.321, 8.766], [10.45, 8.149, 7.509], [1.056, 3.74, 8.081], [6.606, 6.788, 10.237], [9.045, 8.014, 8.339], [8.076, 9.159, 7.761], [2.318, 5.97, 23.66], [0.943, 3.305, 18.915], [9.313, 5.97, 23.656], [9.733, 9.045, 18.239], [8.573, 7.304, 18.534], [4.192, 5.949, 19.539], [10.216, 0.594, 17.842], [7.7, 0.95, 19.561], [9.306, 3.16, 23.716], [2.312, 0.719, 23.666], [0.564, 2.011, 23.294], [0.568, 0.758, 21.71], [8.175, 6.516, 16.618], [9.32, 9.849, 22.196], [9.318, 0.721, 23.667], [0.564, 3.484, 21.907], [4.065, 7.26, 23.292], [7.224, 5.174, 17.889], [5.967, 8.345, 17.13], [5.815, 8.409, 23.719], [7.479, 6.097, 19.642], [5.811, 0.719, 23.652], [2.771, 10.315, 16.305], [7.573, 0.752, 21.71], [2.316, 4.597, 22.188], [9.244, 5.024, 20.076], [3.512, 7.686, 18.687], [1.862, 1.76, 16.866], [5.902, 3.454, 18.229], [5.586, 9.914, 19.974], [9.311, 4.595, 22.19], [7.551, 6.006, 21.71], [0.585, 5.546, 19.573], [4.159, 0.888, 19.54], [0.537, 7.535, 19.175], [5.808, 4.599, 22.192], [2.318, 3.162, 23.716], [1.669, 5.77, 17.792], [2.315, 8.412, 23.718], [3.475, 8.7, 15.539], [2.239, 0.38, 19.929], [7.633, 2.277, 18.023], [7.57, 8.73, 21.907], [9.206, 2.088, 20.144], [5.81, 5.967, 23.67], [9.475, 9.977, 20.037], [4.053, 0.75, 21.704], [2.456, 4.978, 20.134], [5.816, 9.841, 22.189], [5.808, 3.16, 23.716], [4.106, 6.006, 14.971], [4.066, 8.726, 21.899], [6.448, 9.129, 14.804], [4.06, 2.01, 23.286], [2.41, 3.642, 17.646], [4.062, 3.474, 21.891], [5.921, 2.001, 19.731], [7.564, 7.259, 23.294], [0.568, 8.73, 21.897], [0.57, 6.007, 21.705], [7.558, 3.48, 21.897], [0.408, 1.388, 19.63], [0.568, 7.263, 23.288], [2.317, 9.848, 22.19], [4.069, 6.003, 21.708], [5.153, 7.761, 15.374], [3.968, 2.476, 18.272], [9.544, 5.336, 15.856], [7.561, 2.013, 23.288], [9.32, 8.41, 23.719], [4.249, 4.846, 17.864], [5.831, 4.708, 20.019], [5.319, 7.74, 12.307], [0.249, 1.282, 16.317], [8.778, 8.464, 16.308], [1.192, 8.746, 13.636], [1.286, 9.04, 17.242], [5.78, 4.586, 14.439], [5.099, 8.707, 18.672], [7.306, 9.555, 16.443], [6.838, 0.656, 11.963], [6.445, 3.276, 16.124], [2.648, 5.083, 14.646], [0.761, 0.228, 14.994], [7.85, 2.211, 16.312], [7.768, 10.005, 18.117], [9.668, 2.708, 16.007], [1.476, 4.167, 15.746], [1.886, 7.57, 17.988], [5.802, 7.26, 19.58], [6.737, 6.38, 15.342], [7.832, 10.122, 13.496]]}, "run_times": ["melt and quench of 2 cells with the learned potential PET-MAD, 64 runs (164 atoms): 2,095 to 5,584 s each on 4 vCPUs (AMD EPYC, Intel Xeon).", "r²SCAN relaxation in VASP, 128 runs (164 atoms): 663 to 18,390 s each on 16 vCPUs (AMD EPYC, Intel Xeon).", "HSE06 single point in VASP, 4 runs (164 atoms): 1,049 to 1,639 s each on 16 vCPUs (AMD EPYC, Intel Xeon)."]}